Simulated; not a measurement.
{"series": "CCHCH2CCCH2CHC* → CCHCH2CCCHCHC* + H*, on the clean faces of conductors", "what_changes": "the face", "about": "These values are gathered from the members' own records, and the series may have further members that aren't given here. A pair of members is compared in the methods that have both. The methods disagree on it if two put it in opposite orders, each by more than any stated margin, and it's otherwise too close to tell if one is within that margin. Signs are counted likewise. A percentage is null where the mean size is within the margin. Agreement between methods doesn't show that they're right.", "quantities": [{"quantity": "the reaction's energy, in eV", "methods_and_checks": ["Plane-wave PAW DFT. rev-vdW-DF2 made the structures and vibrations, from starts that learned potentials proposed, and r²SCAN+rVV10, optB88-vdW and RPBE are single points on those structures. optB88-vdW is close kin to rev-vdW-DF2, so their agreement shows little, and RPBE has no dispersion, so it binds large fragments too weakly. A star marks what is adsorbed. Each fragment is alone in its cell on a clean face, where a film that grows is crowded and rough. Energies are electronic, with no zero-point energy unless they say so. Against 9 binding energies of H, O and small molecules on Ru, Rh and Ir, derived from measurements, the mean absolute error was 0.33 eV (29% of the mean size) in rev-vdW-DF2, 0.49 (43%) in r²SCAN+rVV10, 0.33 (29%) in optB88-vdW and 0.29 (25%) in RPBE. In rev-vdW-DF2, all of them were too strong. RPBE's error is mostly that of NH₃ and two alkanes, which it binds too weakly or not at all. In rev-vdW-DF2, 7 differences between them of over 0.2 eV (0.61 on average) were 25% off, and 100% had the right sign. So rev-vdW-DF2 missed our pass mark (0.2 eV and 25%, with differences under 50% off and 85% right in sign). Trends between faces are barely tested. No measured case had a halogen, a precursor or a large ligand, or was on Mo or a compound."], "members": [{"member": "Ir(211)", "rev-vdW-DF2": -0.73, "r²SCAN+rVV10": -0.85, "optB88-vdW": -0.62, "RPBE": -0.76}, {"member": "Rh(211)", "rev-vdW-DF2": -0.51, "r²SCAN+rVV10": -0.62, "optB88-vdW": -0.47, "RPBE": -0.52}], "agreement": {"margin": 0.05, "all methods but RPBE": {"on_each_member's_sign": {"agree": 2, "disagree": 0}, "on_each_pair's_order": {"agree": 1, "disagree": 0}}, "all methods": {"on_each_member's_sign": {"agree": 2, "disagree": 0}, "on_each_pair's_order": {"agree": 1, "disagree": 0}}, "r²SCAN+rVV10 against rev-vdW-DF2": {"on_each_member's_sign": {"agree": 2, "disagree": 0}, "on_each_pair's_order": {"agree": 1, "disagree": 0}, "mean_difference": -0.115, "mean_absolute_difference_as_percent_of_the_mean_size": 18.5, "mean_absolute_difference_in_changes_between_members_as_percent_of_their_mean_size": 4.5}, "optB88-vdW against rev-vdW-DF2": {"on_each_member's_sign": {"agree": 2, "disagree": 0}, "on_each_pair's_order": {"agree": 1, "disagree": 0}, "mean_difference": 0.075, "mean_absolute_difference_as_percent_of_the_mean_size": 12.1, "mean_absolute_difference_in_changes_between_members_as_percent_of_their_mean_size": 31.8}, "RPBE against rev-vdW-DF2": {"on_each_member's_sign": {"agree": 2, "disagree": 0}, "on_each_pair's_order": {"agree": 1, "disagree": 0}, "mean_difference": -0.02, "mean_absolute_difference_as_percent_of_the_mean_size": 3.2, "mean_absolute_difference_in_changes_between_members_as_percent_of_their_mean_size": 9.1}}}, {"quantity": "the barrier, as the rise from the reactants to the highest of them, the top and the products, in eV", "methods_and_checks": ["Plane-wave PAW DFT. rev-vdW-DF2 made the structures and vibrations, from starts that learned potentials proposed, and r²SCAN+rVV10, optB88-vdW and RPBE are single points on those structures. optB88-vdW is close kin to rev-vdW-DF2, so their agreement shows little, and RPBE has no dispersion, so it binds large fragments too weakly. A star marks what is adsorbed. Each fragment is alone in its cell on a clean face, where a film that grows is crowded and rough. Energies are electronic, with no zero-point energy unless they say so. Against 15 barriers of small molecules on Ru, Rh, Ir and NiAl, derived from measurements (three are those of functionals that match molecular beams, one of them RPBE), the mean absolute error was 0.41 eV (46% of the mean size) in rev-vdW-DF2, 0.50 (55%) in r²SCAN+rVV10, 0.35 (39%) in optB88-vdW and 0.16 (18%) in RPBE. On average rev-vdW-DF2 put the 7 from the gas 0.56 eV (77%) too low, the 5 splittings on the surface 0.29 eV (31%) too low and the 3 recombinations 0.28 eV (22%) too high. In rev-vdW-DF2, 29 differences between them of over 0.2 eV (0.87 on average) were 58% off, and 86% had the right sign. So rev-vdW-DF2 missed our pass mark (0.2 eV and 25%, with differences under 50% off and 85% right in sign). RPBE met it. Trends between faces are barely tested. No measured case had a halogen, a precursor or a large ligand, or was on Mo or a silicide."], "members": [{"member": "Ir(211)", "rev-vdW-DF2": 0.6, "r²SCAN+rVV10": 0.67, "optB88-vdW": 0.55, "RPBE": 0.47}, {"member": "Rh(211)", "rev-vdW-DF2": 0.56, "r²SCAN+rVV10": 0.53, "optB88-vdW": 0.63, "RPBE": 0.56}], "agreement": {"margin": 0.05, "all methods but RPBE": {"on_each_member's_sign": {"agree": 2, "disagree": 0}, "on_each_pair's_order": {"agree": 0, "disagree": 1}}, "all methods": {"on_each_member's_sign": {"agree": 2, "disagree": 0}, "on_each_pair's_order": {"agree": 0, "disagree": 1}}, "r²SCAN+rVV10 against rev-vdW-DF2": {"on_each_member's_sign": {"agree": 2, "disagree": 0}, "on_each_pair's_order": {"agree": 0, "disagree": 0, "too_close_to_tell": 1}, "mean_difference": 0.02, "mean_absolute_difference_as_percent_of_the_mean_size": 8.6, "mean_absolute_difference_in_changes_between_members_as_percent_of_their_mean_size": null}, "optB88-vdW against rev-vdW-DF2": {"on_each_member's_sign": {"agree": 2, "disagree": 0}, "on_each_pair's_order": {"agree": 0, "disagree": 0, "too_close_to_tell": 1}, "mean_difference": 0.01, "mean_absolute_difference_as_percent_of_the_mean_size": 10.3, "mean_absolute_difference_in_changes_between_members_as_percent_of_their_mean_size": null}, "RPBE against rev-vdW-DF2": {"on_each_member's_sign": {"agree": 2, "disagree": 0}, "on_each_pair's_order": {"agree": 0, "disagree": 0, "too_close_to_tell": 1}, "mean_difference": -0.065, "mean_absolute_difference_as_percent_of_the_mean_size": 11.2, "mean_absolute_difference_in_changes_between_members_as_percent_of_their_mean_size": null}}}]}